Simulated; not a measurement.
{"formula": "Li2BaCd2Ge2", "space_group": "R-3m", "property": "relaxed structure and formation energy", "method": {"name": "r²SCAN", "program": "dft", "known_error": "On alloys and other crystals with few anions or none in our tests, it missed measured formation enthalpies by 0.05 eV per atom and volumes by 1.5% on average. Its competing phases and elements may have used one too. Put on one zero, their energies agreed within 0.13 meV per atom in nine of ten, but about one magnetic run in fifty ended in another state."}, "notes": ["A learned potential took the relaxation's first steps, and DFT finished it. No distortion of lower symmetry was looked for, except any that an order of spins or orbitals brings, so the crystal may be unstable against one.", "The hull is built from a list of measured and predicted phases of these elements, in the same method. Most of those were relaxed by a learned potential and then loosely by DFT, which in a few left the potential's cell as it was.", "The states at the Fermi level are averaged over about 0.1 eV.", "The formation energy is relative to bcc Li, bcc Ba, hcp Cd and diamond Ge.", "Our list of phases has no other structure of this formula, so none was compared."], "structure": {"cell": {"a": 4.6, "c": 26.249}, "sites": [["Li", "6c", 0, 0, 0.1429], ["Ba", "3a", 0, 0, 0], ["Cd", "6c", 0, 0, 0.4378], ["Ge", "6c", 0, 0, 0.2474]], "relaxed_in": "r²SCAN", "before_relaxation": {"source": "a calculated one from the Open Quantum Materials Database", "space_group": "R-3m", "cell": {"a": 4.626, "c": 26.23}, "sites": [["Li", "6c", 0, 0, 0.1441], ["Ba", "3a", 0, 0, 0], ["Cd", "6c", 0, 0, 0.4374], ["Ge", "6c", 0, 0, 0.2487]]}}, "values": {"formation_energy_eV_per_atom": -0.474, "energy_above_hull_meV_per_atom": 0, "cohesive_energy_eV_per_atom": 2.63, "band_gap_eV": 0.0, "states_at_fermi_level_per_eV_per_atom": 0.24, "unenhanced_sommerfeld_coefficient_mJ_per_K2_per_mol_of_atoms": 0.56, "density_g_per_cm3": 5.4, "volume_Å3_per_atom": 22.91, "magnetic_order": "none", "dimensions_of_bonding": 3, "is_polar": false, "nearest_neighbours_Å": {"Cd–Ge": 2.7, "Li–Ge": 2.74, "Ba–Ge": 3.48}, "neighbours": {"Li": "4 Ge (1 at 2.74 and 3 at 3.05 Å), 3 Cd at 2.84 Å, 3 Li at 2.93 Å and 1 Ba at 3.75 Å [3 more Cd at 3.49 Å]", "Ba": "6 Ge at 3.48 Å, 2 Li at 3.75 Å and 6 Cd at 3.82 Å", "Cd": "3 Ge at 2.70 Å, 3 Li at 2.84 Å, 1 Cd at 3.27 Å and 3 Ba at 3.82 Å [3 more Li at 3.49 Å]", "Ge": "3 Cd at 2.70 Å, 4 Li (1 at 2.74 and 3 at 3.05 Å) and 3 Ba at 3.48 Å"}, "lowest_mixture_of_other_formulas": [{"formula": "LiBaCdGe2", "space_group": "I-4m2", "share_of_atoms": 0.476, "formation_energy_eV_per_atom": -0.521, "structure_is_from": "Alexandria"}, {"formula": "Li3Cd4", "space_group": "C2/m", "share_of_atoms": 0.333, "formation_energy_eV_per_atom": -0.25, "structure_is_by_analogy": true}, {"formula": "LiBaGe2", "space_group": "Pnma", "share_of_atoms": 0.191, "formation_energy_eV_per_atom": -0.62, "structure_is_from": "the Materials Project"}], "energy_above_that_mixture_meV_per_atom": -25}, "notes_on_the_results": {"notes": ["The relaxed crystal is itself among the listed phases, one from OQMD.", "No moments survive from a start with parallel spins.", "Its electrons could fill whole bands, but these overlap the next by at least 0.73 eV."]}, "run_times": {"relaxation_and_ground_state": ["The learned potential PET-MAD, first guess at the structure, which DFT may not use (7 atoms): 10 s on 4 vCPUs (Intel Xeon).", "r²SCAN single point, 4 runs (7 atoms): from 9 s (50 k-points, spin-polarised) to 15 s (578 k-points) on 4 vCPUs (AMD EPYC), summing to 46 s.", "r²SCAN relaxation (7 atoms, 256 k-points, 6 steps): 17 s on 4 vCPUs (AMD EPYC).", "r²SCAN relaxation (7 atoms, 578 k-points, 5 steps): 13 s on 16 vCPUs (AMD EPYC).", "r²SCAN single point with band energies (7 atoms, 338 k-points, bands at 154 k-points): 21 s on 4 vCPUs (AMD EPYC).", "Together these used 9.7 vCPU-minutes."]}}